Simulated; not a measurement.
{"formula": "LaRhPt4", "space_group": "Cmmm", "property": "relaxed structure and formation energy", "method": {"name": "r²SCAN", "program": "our DFT code", "known_error": "On alloys and other crystals with few anions or none in our tests, it missed measured formation enthalpies by 0.05 eV per atom and volumes by 1.5% on average. Its competing phases and elements may have used any of our builds. Put on one zero, their energies agreed within 0.13 meV per atom in nine of ten, but about one magnetic run in fifty ended in another state."}, "notes": ["A learned potential took the relaxation's first steps, and DFT finished it. No distortion of lower symmetry was looked for, except any that an order of spins or orbitals brings, so the crystal may be unstable against one.", "The values with spin–orbit coupling rest on a further run, with no atom moved. All the others leave it out. In our tests on six compounds, our DFT code and VASP differed by 0.01 eV per atom on average in the coupling's effect on the formation energy.", "The hull is built from a list of measured and predicted phases of these elements, in the same method. Most of those were relaxed by a learned potential and then loosely by DFT, which in a few left the potential's cell as it was.", "In our tests the cohesive energies of 22 transition metals missed by 0.4 eV per atom on average, and a compound carries its elements' errors in proportion.", "The states at the Fermi level are averaged over about 0.1 eV.", "A label such as Pt1 counts that element's sites, in the structure's order.", "The formation energy is relative to double hcp La, fcc Rh and fcc Pt.", "Our list of phases has no other structure of this formula, so none was compared."], "structure": {"cell": {"a": 5.421, "b": 9.301, "c": 4.374}, "sites": [["La", "2a", 0, 0, 0], ["Rh", "2c", 0.5, 0, 0.5], ["Pt", "4f", 0.25, 0.25, 0.5], ["Pt", "4i", 0, 0.337, 0]], "relaxed_in": "r²SCAN", "before_relaxation": {"source": "a guess, made by putting other elements into another crystal's structure, and relaxing or resizing it with learned potentials", "space_group": "Cmmm", "cell": {"a": 5.42, "b": 9.298, "c": 4.381}, "sites": [["La", "2a", 0, 0, 0], ["Rh", "2c", 0.5, 0, 0.5], ["Pt", "4f", 0.25, 0.25, 0.5], ["Pt", "4i", 0, 0.3349, 0]]}}, "values": {"formation_energy_eV_per_atom": -0.764, "energy_above_hull_meV_per_atom": 0, "cohesive_energy_eV_per_atom": 6.11, "band_gap_eV": 0.0, "states_at_fermi_level_per_eV_per_atom": 0.53, "unenhanced_sommerfeld_coefficient_mJ_per_K2_per_mol_of_atoms": 1.26, "density_g_per_cm3": 15.39, "volume_Å3_per_atom": 18.38, "magnetic_order": "none", "formation_energy_with_spin_orbit_eV_per_atom": -0.743, "band_gap_with_spin_orbit_eV": 0.0, "states_at_fermi_level_with_spin_orbit_per_eV_per_atom": 0.53, "dimensions_of_bonding": 3, "is_polar": false, "nearest_neighbours_Å": {"Rh–Pt": 2.66, "La–Pt": 3.11}, "neighbours": {"La": "14 Pt (4 at 3.11, 2 at 3.13 and 8 at 3.47 Å) and 4 Rh at 3.48 Å", "Rh": "8 Pt (4 at 2.66 and 4 at 2.69 Å) and 4 La at 3.48 Å [icosahedron]", "Pt1": "2 Rh at 2.69 Å, 6 Pt (4 at 2.70 and 2 at 2.71 Å) and 4 La at 3.47 Å [icosahedron]", "Pt2": "2 Rh at 2.66 Å, 7 Pt (4 at 2.70, 1 at 3.03 and 2 at 3.16 Å) and 3 La (2 at 3.11 and 1 at 3.13 Å)"}, "lowest_mixture_of_other_formulas": [{"formula": "La2RhPt9", "space_group": "Immm", "share_of_atoms": 0.774, "formation_energy_eV_per_atom": -0.799, "structure_is_from": "our own calculations"}, {"formula": "La7Pt16", "space_group": "I-42m", "share_of_atoms": 0.124, "formation_energy_eV_per_atom": -1.148, "structure_is_by_analogy": true}, {"formula": "Rh", "share_of_atoms": 0.102}], "energy_above_that_mixture_meV_per_atom": -3}, "notes_on_the_results": {"notes": ["The relaxed crystal is itself among the listed phases, one built by analogy with a form of LaNi₄Rh.", "No lower state came from starting with parallel or opposed spins."]}, "run_times": {"relaxation_and_ground_state": ["The learned potential PET-MAD, first guess at the structure, which DFT may not use (6 atoms): 13 s on 4 vCPUs (AMD EPYC).", "Our DFT code, r²SCAN single point (6 atoms, 96 k-points, spin-polarised): 9 s on 4 vCPUs (AMD EPYC).", "Our DFT code, r²SCAN relaxation (6 atoms, 360 k-points, 5 steps): 17 s on 4 vCPUs (AMD EPYC).", "Our DFT code, r²SCAN single point, 11 runs: from 8 s (6 atoms, 288 k-points, light settings) to 34 s (12 atoms, 144 k-points, spin-polarised, light settings) on 4 vCPUs (AMD EPYC), summing to 3.4 min.", "Our DFT code, r²SCAN single point, 2 runs (12 atoms, spin-polarised, light settings): 14 s (168 k-points) and 14 s (150 k-points) on 16 vCPUs (AMD EPYC).", "Our DFT code, r²SCAN relaxation (6 atoms, 891 k-points, 4 steps): 10 s on 16 vCPUs (AMD EPYC).", "Our DFT code, r²SCAN single point with band energies (6 atoms, 420 k-points, bands at 317 k-points): 17 s on 16 vCPUs (AMD EPYC).", "Our DFT code, r²SCAN single point with density of states (6 atoms, 216 k-points, 1,728-point k-mesh for the density of states): 14 s on 4 vCPUs (AMD EPYC).", "Our DFT code, r²SCAN+SOC single point with density of states (6 atoms, 216 k-points, 1,728-point k-mesh for the density of states): 27 s on 16 vCPUs (AMD EPYC).", "Together these used 39 vCPU-minutes."]}}